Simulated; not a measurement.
{"formula": "Na2UTeO7", "space_group": "Ama2", "property": "band gap", "method": {"name": "HSE06, without phonons or spin–orbit coupling, but for the values that name the coupling", "program": "dft", "known_error": "In our three tests on gaps that end in an empty f level, HSE06 without spin–orbit coupling lay 0 to 1.1 eV above the measured optical gap."}, "notes": ["The change that spin–orbit coupling makes to the gap is from HSE06 made self-consistent with it.", "Coordinates of k are in the reciprocal axes of the conventional cell."], "values": {"band_gap_eV": 3.87, "gap_type": "indirect", "valence_top_at": "zone-boundary point k = (0.5, 0.5, 0.5)", "conduction_bottom_at": "zone-boundary point k = (0, 1, 0)", "least_direct_gap_eV": 3.9, "least_direct_gap_at": "zone-boundary point k = (0.5, 0.5, 0.5)", "band_gap_with_spin_orbit_eV": 3.63, "least_direct_gap_with_spin_orbit_eV": 3.67}, "structure": {"cell": {"a": 7.534, "b": 10.406, "c": 7.531}, "sites": [["Na", "4a", 0, 0, 0], ["Na", "4b", 0.25, 0.2305, 0.2621], ["U", "4b", 0.25, 0.2373, 0.75], ["Te", "4a", 0, 0, 0.5188], ["O", "4b", 0.25, 0.0532, 0.5262], ["O", "4b", 0.25, 0.1474, 0.964], ["O", "4b", 0.25, 0.3279, 0.5401], ["O", "8c", 0.0175, 0.371, 0.1955], ["O", "8c", 0.0457, 0.3786, 0.8363]], "relaxed_in": "r²SCAN", "starting_structure": "a calculated one from the Materials Project"}, "ground_state": {"method": "r²SCAN", "program": "dft", "energy_above_hull_meV_per_atom": 0, "band_gap_eV": 2.21, "band_gap_with_spin_orbit_eV": 2.0, "magnetic_order": "none"}, "run_times": {"this_property": ["HSE06 single point with band energies, 2 runs (22 atoms): 2.3 min (3×3×3 k-mesh, bands at 4 k-points) and 3.1 min (45 k-points, bands at 7 k-points) on 16 vCPUs (AMD EPYC).", "HSE06+SOC single point with band energies (22 atoms, 3×3×3 k-mesh, bands at 4 k-points): 5.2 min on 32 vCPUs (AMD EPYC).", "Together these used 4.2 vCPU-hours."]}}